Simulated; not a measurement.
{"material": "amorphous Si₀.₆Hf₀.₄O₁.₄₅N₀.₃₆ on monolayer WS₂", "family": "amorphous insulators on monolayer channels", "design": {"channel": "WS2", "host": "Si", "guest": "Hf", "share": 0.4, "nitrogen": 0.2}, "what": "one periodic stack of amorphous Si₀.₆Hf₀.₄O₁.₄₅N₀.₃₆ and monolayer WS₂, with two interfaces", "formula": "Hf17W12H8N16O66S24Si26", "method": "A stack is periodic, with one perfect trigonal prismatic sheet of 12 formula units between the two faces of a film of the insulator. The film was melted and quenched alone by the learned potential PET-MAD, with every mass set to 25 u, and four hydrogens on each face, which extra anions balance (two H₂O in an oxide). Restraints kept it within 21 Å, the anions apart, and each hydrogen on an anion near its face. That potential, with D3's dispersion, laid the sheet on the film and set the stack's height. Then r²SCAN+rVV10 relaxed its atoms for up to about eight steps at Γ, and r²SCAN at one other k-point lined up the sheet and the film's middle by the potentials at their atoms. The insulator's edges are medians over 6 cells of the glass alone, which PET-MAD quenched and r²SCAN relaxed. They are from PBE0 with 1/ε∞ of exact exchange, in one snapshot of PET-MAD's zero-point and 300 K vibrations. The sheet is cut from the 2H crystal, as r²SCAN+rVV10 relaxes that. Its edges are the free sheet's in HSE06, each moved as spin–orbit coupling moves r²SCAN's. The code is our DFT code, but for the crystal, the spin–orbit shifts and the glass's ε∞, which are VASP's.", "check_against_measurements": {"summary": "This method failed its check, against 20 barriers for holes by photoemission on MoS₂ and WS₂ of one or more layers. A change of insulator was 1.31 eV off (root mean square), where 0.5 was allowed and predicting no change gives 1.28. The values were 1.0 eV off, and the worst, one each of TiO₂ and ZnO, 2.5 eV. Three changes of channel on silica were 0.95 eV off, against 0.57. Six conduction edges by internal photoemission were from 0.4 eV too low to 1.4 eV too high. These figures are from before hydrogen was tethered to the anions in the melt. The channel's gap, which the barrier for electrons subtracts, is unchecked, as are the density, the permittivity and the bonds.", "properties": {}}, "caveats": ["The barriers rest on the dipoles of the film's faces, which the potential and the assumed amount of hydrogen set, and the standard errors leave that out. The potential feels no long-range field, and nothing keeps a film unpolarised. So a stack's barriers are for the film's middle, between faces whose own can differ by 2 eV. An insulator that is grown on a sheet may meet it quite differently, and its screening of the sheet's gap isn't included.", "A stack has a gap if r²SCAN gives it over 0.3 eV at its one k-point. The others are averaged in, and the mean is unsound if they are the majority.", "By our own rule, a cell is partly crystallised if its cations' strongest Bragg peak is over half a perfect crystal's. Glassy ones have 0.15 to 0.4 of it, and some lie between.", "The hybrid's gaps of these glasses can miss those of real films by about 2 eV either way. Silica's is 9.9 eV against a measured 8.9 (Afanas'ev and Stesmans, 2000).", "The quick quench leaves defects in some films, such as molecules of water, or silicon with under four anions."], "against_photoemission": "This very pair wasn't compared. In the check's SiO₂ on monolayer WS₂, the barrier for holes is 0.97 eV above one group's measured value. In the check's SiO₂ on multilayer WS₂, the insulator's conduction edge over the channel's valence edge is 0.59 eV above one group's measured value, and the barrier for holes is 0.85 eV above one group's measured value. Nitrogen moves the valence edge, and this design may miss by another amount.", "this_stack": {"electron_barrier_ev": 2.061, "hole_barrier_ev": 2.151, "r2scan_gap_at_one_k_point_ev": 1.701}, "mean_of_all_stacks": {"electron_barrier_ev": 1.906, "hole_barrier_ev": 2.307, "percent_with_a_gap": 93.75}, "partly_crystallised": false, "strongest_bragg_peak_of_the_cations": 0.221, "closest_pair_across_without_hydrogen": {"atoms": "S–O", "angstrom": 2.92}, "hydrogens_on_no_anion": 0, "oxygens_with_two_or_more_hydrogens": 1, "silicons_with_under_four_anions": 1, "quench_ps": 13.8, "structure_from_learned_potential": {"lattice_angstrom": [[10.97, 0.0, 0.0], [-5.485, 9.5, 0.0], [0.0, 0.0, 25.946]], "sites_fractional": [["W", 0.1642, 0.6675, 0.0499], ["S", 0.8321, 0.3344, 0.989], ["S", 0.8311, 0.3359, 0.1082], ["W", 0.3314, 0.0009, 0.0504], ["S", 0.9989, 0.6689, 0.9896], ["S", 0.9975, 0.6664, 0.1102], ["W", 0.1649, 0.1671, 0.051], ["S", 0.8317, 0.8347, 0.9899], ["S", 0.83, 0.8342, 0.1107], ["W", 0.3317, 0.501, 0.0501], ["S", 0.998, 0.1652, 0.9911], ["S", 0.9966, 0.1678, 0.1105], ["W", 0.4981, 0.8343, 0.0494], ["S", 0.1649, 0.5007, 0.9902], ["S", 0.1643, 0.5009, 0.11], ["W", 0.4977, 0.3346, 0.0498], ["S", 0.1637, 0.9994, 0.9915], ["S", 0.1651, 0.0007, 0.111], ["W", 0.6643, 0.6676, 0.0499], ["S", 0.3295, 0.3334, 0.9902], ["S", 0.3318, 0.335, 0.1106], ["W", 0.8298, 0.9999, 0.0503], ["S", 0.4974, 0.6668, 0.9895], ["S", 0.498, 0.6687, 0.1101], ["W", 0.6641, 0.1677, 0.049], ["S", 0.3304, 0.8344, 0.9895], ["S", 0.3317, 0.8342, 0.1099], ["W", 0.8312, 0.5023, 0.0491], ["S", 0.4964, 0.1672, 0.9895], ["S", 0.4993, 0.1685, 0.1099], ["W", 0.9972, 0.8333, 0.0507], ["S", 0.6635, 0.5012, 0.9891], ["S", 0.6648, 0.5012, 0.1098], ["W", 0.9981, 0.3341, 0.0498], ["S", 0.6654, 0.0012, 0.989], ["S", 0.6633, 0.0023, 0.1094], ["Si", 0.596, 0.4397, 0.3488], ["Si", 0.3176, 0.5566, 0.4714], ["Si", 0.8452, 0.6996, 0.7975], ["Si", 0.4061, 0.1231, 0.7423], ["O", 0.6214, 0.3105, 0.3407], ["N", 0.6194, 0.0253, 0.5431], ["O", 0.3347, 0.5374, 0.8793], ["N", 0.669, 0.7461, 0.4609], ["Hf", 0.1789, 0.3392, 0.5709], ["Hf", 0.5068, 0.4405, 0.7085], ["Hf", 0.7718, 0.4036, 0.7698], ["O", 0.3168, 0.173, 0.4226], ["O", 0.8624, 0.024, 0.8439], ["Hf", 0.7515, 0.9167, 0.4113], ["O", 0.7211, 0.9679, 0.2273], ["O", 0.1028, 0.9166, 0.3988], ["O", 0.8267, 0.0464, 0.4773], ["Si", 0.0434, 0.5839, 0.6907], ["Si", 0.5546, 0.9947, 0.692], ["N", 0.4821, 0.8498, 0.6521], ["N", 0.0799, 0.6589, 0.3726], ["O", 0.1974, 0.8053, 0.4642], ["O", 0.8252, 0.2707, 0.7957], ["Si", 0.5732, 0.7602, 0.6558], ["O", 0.1992, 0.1225, 0.8933], ["N", 0.8919, 0.578, 0.8135], ["O", 0.5804, 0.9057, 0.3744], ["O", 0.3978, 0.4344, 0.5704], ["O", 0.541, 0.2893, 0.7474], ["O", 0.4796, 0.6012, 0.6801], ["Si", 0.4173, 0.2979, 0.5892], ["O", 0.1717, 0.2058, 0.8007], ["O", 0.2526, 0.173, 0.5958], ["O", 0.7269, 0.8542, 0.6804], ["O", 0.0217, 0.6244, 0.6327], ["Si", 0.7799, 0.1318, 0.258], ["O", 0.5526, 0.1056, 0.4315], ["Si", 0.0751, 0.7596, 0.4172], ["O", 0.5878, 0.7683, 0.2884], ["O", 0.6623, 0.5248, 0.4027], ["O", 0.7952, 0.8235, 0.3534], ["O", 0.2845, 0.3537, 0.7112], ["O", 0.7745, 0.2359, 0.2157], ["O", 0.0412, 0.1914, 0.6202], ["Hf", 0.5473, 0.1086, 0.3569], ["O", 0.347, 0.032, 0.3452], ["O", 0.1273, 0.4421, 0.3377], ["O", 0.3719, 0.0628, 0.8009], ["O", 0.0914, 0.7302, 0.7231], ["Si", 0.7165, 0.731, 0.3028], ["N", 0.5624, 0.8682, 0.8531], ["Si", 0.078, 0.585, 0.5814], ["Hf", 0.5699, 0.6261, 0.5301], ["O", 0.5854, 0.7412, 0.5927], ["O", 0.8428, 0.9946, 0.5759], ["O", 0.1815, 0.4219, 0.4989], ["Si", 0.7882, 0.0733, 0.5364], ["N", 0.7239, 0.7332, 0.833], ["Hf", 0.0677, 0.2385, 0.3363], ["O", 0.5624, 0.9721, 0.7544], ["N", 0.0033, 0.8577, 0.7889], ["N", 0.4141, 0.6819, 0.515], ["O", 0.8994, 0.2529, 0.5366], ["O", 0.6587, 0.0901, 0.2988], ["O", 0.3569, 0.9738, 0.5383], ["O", 0.1686, 0.8601, 0.8687], ["Si", 0.5816, 0.6066, 0.4223], ["Si", 0.5971, 0.6366, 0.7871], ["Si", 0.8814, 0.3806, 0.5035], ["O", 0.1842, 0.3051, 0.4096], ["N", 0.3094, 0.7339, 0.7863], ["O", 0.9466, 0.3686, 0.4494], ["O", 0.4473, 0.0584, 0.6934], ["Hf", 0.9678, 0.213, 0.8079], ["Si", 0.4931, 0.7584, 0.3408], ["N", 0.0586, 0.3067, 0.8787], ["Hf", 0.3082, 0.5656, 0.747], ["O", 0.9308, 0.6979, 0.4544], ["O", 0.7164, 0.1046, 0.674], ["O", 0.1299, 0.4779, 0.5951], ["Si", 0.4853, 0.8409, 0.795], ["N", 0.9944, 0.1365, 0.7293], ["O", 0.4256, 0.3781, 0.3581], ["Hf", 0.1864, 0.0371, 0.8267], ["O", 0.5348, 0.7343, 0.7639], ["Hf", 0.0481, 0.0253, 0.5792], ["N", 0.2356, 0.0887, 0.726], ["Hf", 0.8696, 0.0584, 0.666], ["O", 0.2674, 0.5969, 0.4198], ["Hf", 0.4546, 0.8368, 0.5688], ["Hf", 0.1164, 0.7043, 0.8153], ["N", 0.9604, 0.5455, 0.5326], ["Si", 0.1877, 0.5981, 0.3649], ["Si", 0.7164, 0.8816, 0.8474], ["Hf", 0.0168, 0.2363, 0.459], ["O", 0.7653, 0.6418, 0.5405], ["O", 0.5024, 0.3483, 0.6428], ["O", 0.1663, 0.1279, 0.3345], ["Si", 0.1704, 0.2034, 0.7366], ["O", 0.8904, 0.4616, 0.7096], ["O", 0.1645, 0.5448, 0.6969], ["O", 0.6597, 0.5628, 0.3045], ["O", 0.4475, 0.4902, 0.7831], ["O", 0.3332, 0.7082, 0.3294], ["O", 0.9234, 0.123, 0.3899], ["O", 0.2184, 0.7359, 0.5645], ["O", 0.5185, 0.6468, 0.3725], ["O", 0.0922, 0.1646, 0.5191], ["O", 0.124, 0.5896, 0.8718], ["O", 0.4852, 0.2622, 0.5426], ["O", 0.9341, 0.173, 0.2769], ["O", 0.7193, 0.3257, 0.5004], ["Hf", 0.5441, 0.1425, 0.5044], ["N", 0.4302, 0.4809, 0.4556], ["Si", 0.206, 0.8452, 0.5231], ["Si", 0.1713, 0.4738, 0.8614], ["O", 0.0528, 0.8369, 0.5404], ["O", 0.8171, 0.796, 0.2516], ["Hf", 0.0641, 0.8966, 0.7128], ["Si", 0.3444, 0.3327, 0.4139], ["O", 0.9879, 0.9297, 0.6481], ["N", 0.7056, 0.5973, 0.7505], ["O", 0.151, 0.439, 0.7971], ["Si", 0.23, 0.0578, 0.3735], ["Si", 0.9089, 0.669, 0.5153], ["H", 0.9023, 0.7913, 0.2512], ["H", 0.8543, 0.2933, 0.1942], ["H", 0.6497, 0.8864, 0.2508], ["H", 0.7927, 0.9402, 0.2219], ["H", 0.3924, 0.6392, 0.8804], ["H", 0.2178, 0.8611, 0.8998], ["H", 0.1777, 0.1985, 0.8943], ["H", 0.0073, 0.2792, 0.9126]]}, "structure_after_r2scan": {"lattice_angstrom": [[10.97, 0.0, 0.0], [-5.485, 9.5, 0.0], [0.0, 0.0, 25.946]], "sites_fractional": [["W", 0.1986, 0.6588, 0.0487], ["S", 0.8661, 0.3261, 0.9875], ["S", 0.8664, 0.3267, 0.1073], ["W", 0.3661, 0.9917, 0.0489], ["S", 0.0329, 0.6603, 0.9879], ["S", 0.0315, 0.6582, 0.1091], ["W", 0.1992, 0.1583, 0.0488], ["S", 0.8662, 0.8257, 0.9878], ["S", 0.8646, 0.8248, 0.1091], ["W", 0.3658, 0.4919, 0.0483], ["S", 0.032, 0.1572, 0.989], ["S", 0.0318, 0.1583, 0.1093], ["W", 0.5321, 0.825, 0.0479], ["S", 0.1988, 0.4924, 0.9885], ["S", 0.1992, 0.4919, 0.109], ["W", 0.532, 0.3252, 0.0481], ["S", 0.1996, 0.9913, 0.9889], ["S", 0.1995, 0.992, 0.1095], ["W", 0.6987, 0.6586, 0.0482], ["S", 0.3646, 0.3246, 0.9877], ["S", 0.3662, 0.3256, 0.1089], ["W", 0.865, 0.9915, 0.0486], ["S", 0.5321, 0.6583, 0.9875], ["S", 0.5324, 0.659, 0.1087], ["W", 0.6986, 0.1586, 0.0477], ["S", 0.3647, 0.8249, 0.9878], ["S", 0.3662, 0.8249, 0.109], ["W", 0.8656, 0.4934, 0.0478], ["S", 0.5312, 0.158, 0.9876], ["S", 0.5334, 0.1594, 0.1087], ["W", 0.0324, 0.8254, 0.0489], ["S", 0.6984, 0.4922, 0.9874], ["S", 0.6987, 0.492, 0.1086], ["W", 0.0328, 0.3252, 0.0484], ["S", 0.6993, 0.9916, 0.9874], ["S", 0.6979, 0.9925, 0.1081], ["Si", 0.5872, 0.4409, 0.3505], ["Si", 0.3076, 0.559, 0.4723], ["Si", 0.8362, 0.7038, 0.7964], ["Si", 0.3947, 0.1265, 0.7426], ["O", 0.6133, 0.312, 0.3424], ["N", 0.6096, 0.0303, 0.5437], ["O", 0.3339, 0.5443, 0.8767], ["N", 0.6585, 0.7498, 0.4615], ["Hf", 0.1691, 0.3429, 0.5715], ["Hf", 0.4986, 0.444, 0.7077], ["Hf", 0.7617, 0.4086, 0.7709], ["O", 0.3107, 0.175, 0.4249], ["O", 0.8557, 0.0297, 0.8425], ["Hf", 0.7402, 0.9201, 0.4121], ["O", 0.7164, 0.9684, 0.2287], ["O", 0.0976, 0.9187, 0.4012], ["O", 0.8161, 0.0496, 0.4782], ["Si", 0.0344, 0.5855, 0.692], ["Si", 0.5444, 0.9989, 0.6922], ["N", 0.4732, 0.8534, 0.6525], ["N", 0.071, 0.6594, 0.3732], ["O", 0.1872, 0.8013, 0.4654], ["O", 0.8187, 0.2796, 0.7975], ["Si", 0.5662, 0.7661, 0.6558], ["O", 0.1618, 0.1079, 0.8931], ["N", 0.8852, 0.5841, 0.813], ["O", 0.5674, 0.9043, 0.3751], ["O", 0.3881, 0.4373, 0.5712], ["O", 0.5299, 0.292, 0.7474], ["O", 0.4747, 0.6061, 0.6795], ["Si", 0.4068, 0.3, 0.5892], ["O", 0.1648, 0.2113, 0.7997], ["O", 0.242, 0.1762, 0.5964], ["O", 0.7196, 0.8607, 0.6806], ["O", 0.0141, 0.63, 0.6342], ["Si", 0.7748, 0.1329, 0.2586], ["O", 0.5566, 0.1113, 0.4321], ["Si", 0.0664, 0.7595, 0.418], ["O", 0.5771, 0.7675, 0.2894], ["O", 0.6521, 0.5266, 0.4044], ["O", 0.7831, 0.826, 0.3545], ["O", 0.278, 0.3585, 0.7105], ["O", 0.764, 0.2347, 0.2167], ["O", 0.0318, 0.1958, 0.6204], ["Hf", 0.543, 0.1107, 0.3579], ["O", 0.3421, 0.0332, 0.348], ["O", 0.1169, 0.4402, 0.3391], ["O", 0.3575, 0.0641, 0.8007], ["O", 0.0835, 0.731, 0.725], ["Si", 0.7062, 0.7317, 0.304], ["N", 0.5569, 0.8751, 0.8526], ["Si", 0.0691, 0.589, 0.5828], ["Hf", 0.5607, 0.6294, 0.5312], ["O", 0.5775, 0.7471, 0.5926], ["O", 0.8336, 0.9994, 0.5767], ["O", 0.1707, 0.425, 0.4996], ["Si", 0.7787, 0.0777, 0.5372], ["N", 0.7159, 0.738, 0.8322], ["Hf", 0.0601, 0.2379, 0.3373], ["O", 0.5543, 0.9773, 0.7544], ["N", 0.9903, 0.8641, 0.7863], ["N", 0.4041, 0.6842, 0.5163], ["O", 0.8908, 0.2569, 0.5377], ["O", 0.656, 0.0917, 0.3004], ["O", 0.3488, 0.9759, 0.5376], ["O", 0.1577, 0.8626, 0.867], ["Si", 0.5715, 0.6091, 0.4234], ["Si", 0.5885, 0.6401, 0.7867], ["Si", 0.8715, 0.3837, 0.5048], ["O", 0.175, 0.3048, 0.4109], ["N", 0.3017, 0.7368, 0.7866], ["O", 0.934, 0.3703, 0.4502], ["O", 0.4348, 0.06, 0.6938], ["Hf", 0.9599, 0.2196, 0.8071], ["Si", 0.4816, 0.7569, 0.3414], ["N", 0.057, 0.3085, 0.879], ["Hf", 0.3021, 0.5699, 0.7471], ["O", 0.9215, 0.6994, 0.4549], ["O", 0.7057, 0.1095, 0.6737], ["O", 0.1204, 0.4814, 0.5959], ["Si", 0.4775, 0.8458, 0.7951], ["N", 0.9868, 0.1517, 0.7291], ["O", 0.4166, 0.3782, 0.3595], ["Hf", 0.1688, 0.0376, 0.8256], ["O", 0.5264, 0.7388, 0.7639], ["Hf", 0.0373, 0.0287, 0.5795], ["N", 0.2251, 0.0925, 0.7247], ["Hf", 0.8609, 0.0661, 0.6666], ["O", 0.2584, 0.5984, 0.4203], ["Hf", 0.4449, 0.8411, 0.5692], ["Hf", 0.1107, 0.7041, 0.8173], ["N", 0.9523, 0.5494, 0.5338], ["Si", 0.1776, 0.5973, 0.3655], ["Si", 0.71, 0.8875, 0.8466], ["Hf", 0.0067, 0.2399, 0.4596], ["O", 0.7568, 0.6457, 0.541], ["O", 0.4944, 0.3494, 0.6424], ["O", 0.1602, 0.1284, 0.3365], ["Si", 0.1614, 0.2089, 0.7357], ["O", 0.8811, 0.4637, 0.7107], ["O", 0.1561, 0.547, 0.6974], ["O", 0.6506, 0.5636, 0.3059], ["O", 0.4388, 0.494, 0.7822], ["O", 0.3216, 0.705, 0.3292], ["O", 0.9136, 0.1261, 0.3904], ["O", 0.2102, 0.7402, 0.5662], ["O", 0.5064, 0.6453, 0.3732], ["O", 0.0807, 0.1674, 0.5198], ["O", 0.1177, 0.5898, 0.8732], ["O", 0.4711, 0.2642, 0.5414], ["O", 0.9296, 0.1742, 0.277], ["O", 0.7094, 0.33, 0.5031], ["Hf", 0.5348, 0.1465, 0.5042], ["N", 0.4202, 0.483, 0.4569], ["Si", 0.1971, 0.8468, 0.5236], ["Si", 0.1677, 0.4758, 0.8617], ["O", 0.0442, 0.8391, 0.5408], ["O", 0.8067, 0.7962, 0.2527], ["Hf", 0.0585, 0.8974, 0.7116], ["Si", 0.3354, 0.3341, 0.4154], ["O", 0.9796, 0.936, 0.6491], ["N", 0.6967, 0.6002, 0.7503], ["O", 0.1438, 0.4447, 0.7972], ["Si", 0.2247, 0.0595, 0.3757], ["Si", 0.9003, 0.6719, 0.5159], ["H", 0.8797, 0.7733, 0.2475], ["H", 0.8341, 0.2819, 0.1902], ["H", 0.6407, 0.8886, 0.2509], ["H", 0.7867, 0.9374, 0.2259], ["H", 0.3883, 0.6461, 0.8795], ["H", 0.1914, 0.8678, 0.9017], ["H", 0.1427, 0.1863, 0.893], ["H", 0.0011, 0.2845, 0.912]]}, "definitions": "The barrier for holes is the channel's valence edge less the insulator's, and that for electrons is the insulator's conduction edge less the channel's. By our own rule, the glass's valence edge passes over one filled level for every 20 anions, which in oxides usually puts it 0.2 to 0.7 eV under the highest, and with nitrogen can put it further. Its conduction edge passes over up to as many empty levels that are spread over fewer than ten atoms.", "run_times": ["r²SCAN and HSE06 on the channel in our DFT code, 2 runs (3 to 12 atoms): 22 to 28 s each on 16 vCPUs (AMD EPYC, Intel Xeon).", "melt, quench and vibrations of the glass with PET-MAD, 6 runs (113 atoms): 1,573 to 2,464 s each on 4 vCPUs (AMD EPYC, Intel Xeon).", "r²SCAN relaxation of the glass in our DFT code, 6 runs (113 atoms): 252 to 396 s each on 16 vCPUs (AMD EPYC).", "levels of the glass in our DFT code, once with HSE06 and twice with dielectric-dependent PBE0, 6 runs (113 atoms): 564 to 727 s each on 16 vCPUs (AMD EPYC, Intel Xeon).", "melt and quench of the film with PET-MAD, 16 runs (133 atoms): 2,089 to 2,672 s each on 4 vCPUs (AMD EPYC).", "relaxation of the sheet on the film with PET-MAD and D3, 16 runs (169 atoms): 329 to 897 s each on 4 vCPUs (AMD EPYC).", "r²SCAN+rVV10 relaxation of the stack in our DFT code, 16 runs (169 atoms): 70 to 171 s each on 16 vCPUs (AMD EPYC, Intel Xeon)."]}